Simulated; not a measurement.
{"formula": "UO2(O2)·4H2O", "space_group": "C2/c", "property": "refractive index and optical absorption", "method": {"name": "r²SCAN+rVV10 by independent particles, moved to HSE06's gap, without excitons, local fields, phonons or spin–orbit coupling", "program": "dft", "known_error": "In our tests on 54 crystals with direct gaps over 1.2 eV, it missed the refractive index measured below the gap by 3% on average, while Abbe numbers were about a quarter too high, and absorption near the edge was often only half the measured."}, "notes": ["Local fields, which are strong in an O–O pair, would lower the index most along its bond, and can halve the birefringence.", "The onsets share the error of HSE06's gap.", "Coordinates of k are in the reciprocal axes of the conventional cell.", "The remaining notes are on the crystal's structure and ground state.", "Where empty 5f levels set the gap, that in r²SCAN+rVV10 can be far narrower than a hybrid functional's, and we haven't tested it against measurement.", "With spin–orbit coupling a gap in r²SCAN+rVV10 is usually too narrow, so it needn't be nearer the real one than the gap without."], "caution": "Some of these results are doubtful; see the notes after them.", "structure": {"cell": {"a": 13.683, "b": 6.575, "c": 8.521, "beta": 123.87}, "sites": [["U", "4a", 0, 0, 0], ["O", "8f", 0.0167, 0.2564, 0.086], ["O", "8f", 0.0634, 0.1186, 0.8063], ["O", "8f", 0.1589, 0.4884, 0.955], ["O", "8f", 0.2084, 0.0621, 0.674], ["H", "8f", 0.0971, 0.4161, 0.4305], ["H", "8f", 0.1187, 0.3596, 0.8945], ["H", "8f", 0.2406, 0.4548, 0.3739], ["H", "8f", 0.2408, 0.4566, 0.1871]], "relaxed_in": "r²SCAN+rVV10", "starting_structure": "a calculated one from the Materials Project"}, "values": {"refractive_index_at_long_wavelengths": 1.68, "electronic_permittivity": 2.82, "refractive_index_at_589_nm": 1.71, "refractive_index_at_589_nm_by_polarisation": {"perpendicular to the bc plane": 1.62, "along b": 1.73, "along c": 1.76}, "birefringence_at_long_wavelengths": 0.109, "birefringence_at_589_nm": 0.132, "abbe_number": 33, "onset_of_direct_absorption_at_1_per_μm_eV": 4.23, "onset_above_band_gap_eV": 0.0, "onset_of_direct_absorption_at_10_per_μm_eV": 4.23, "direct_absorption_at_589_nm_per_μm": 0, "efficiency_of_an_ideal_solar_cell_0.5_μm_thick_by_direct_absorption_percent": 0.0}, "measured": ["Measured: refractive index 1.537 (studtite, at 589 nm, least principal value).", "Measured: refractive index 1.545 (studtite, at 589 nm, least principal value).", "Measured: refractive index 1.712 (at 589 nm, greatest principal value).", "Measured: refractive index 1.68 (studtite, at 589 nm, greatest principal value).", "Measured: refractive index 1.579 (at 589 nm, middle principal value).", "Measured: refractive index 1.555 (studtite, at 589 nm, middle principal value)."], "ground_state": {"method": "r²SCAN+rVV10", "program": "dft", "energy_above_hull_meV_per_atom": 18, "magnetic_order": "none"}, "notes_on_the_results": {"notes": ["Every transition is moved up by 1.69 eV, which makes the least direct gap 4.23 eV, as in HSE06. That is also its band gap.", "The transition across r²SCAN+rVV10's least direct gap, at the zone-boundary point k = (0.5, 0.5, 0), is weak: its Kane energy 2|p|²/m is 0.22 eV, as a mean over polarisations. No transition at that point up to 3.0 eV higher has a mean Kane energy of 1 eV. But absorption is strong just above that gap, so the transition across the least direct gap doesn't describe the edge.", "Some polarisation reaches 1 per μm at 4.23 eV, and at 4.38 eV all of them do, a spread of 0.15 eV. The first polarisation lies along c and the last perpendicular to the bc plane, 89° apart.", "Up to 11 eV, the mean ε₂, smoothed by 0.1 eV, has 5 peaks, of which the lowest in energy and the most prominent are 1.5 at 4.3 eV, 1.4 at 5.9 eV, 1.0 at 7.8 eV and 1.9 at 9.1 eV.", "Local fields would lower the index and the absorption most for light polarised perpendicular to its chains. With an empty 5f shell, the real absorption can begin far under HSE06's gap. UO₃'s begins about 1 eV under it (Wei et al., Chem. Sci. 16, 6744, 2025), and uranyl salts absorb from 2.5 eV (Skrodzki et al., Sci. Rep. 8, 11629, 2018), though our HSE06 gives UO₂F₂ a gap of 5.0 eV. If p, d or f levels of uranium form a band edge, spin–orbit coupling mixes them, which can brighten a weak or forbidden transition, though not one that parity forbids, and can shrink the spread between polarisations. r²SCAN+rVV10 misplaces the f levels of uranium, so the transitions from or to them are unreliable.", "Spin–orbit coupling, which is left out, narrows the least direct gap by 0.21 eV, and may move the onsets by as much.", "A uranyl group also absorbs light from about 2.5 eV (Skrodzki et al., 2018, Sci. Rep. 8, 11629), by an excitation within the group, which a band gap leaves out."]}, "run_times": {"this_property": ["HSE06 single point with band energies (34 atoms, 36 k-points, bands at 5 k-points): 2.7 min on 16 vCPUs (AMD EPYC).", "r²SCAN+rVV10 single point with independent-particle optics, 2 runs (34 atoms, 60 k-points): 23 s (1 k-point for the optics, 72 empty bands) and 1.9 min (104 empty bands, k·p interpolation between the k-points) on 16 vCPUs (AMD EPYC).", "Together these used 80 vCPU-minutes."]}}